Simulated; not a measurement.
{"series": "Sn on Sb's site in different crystals", "what_changes": "the host, in order of its band gap", "about": "These values are gathered from the members' own records, and the series may have further members that aren't given here. A pair of members is compared in the methods that have both. The methods disagree on it if two put it in opposite orders, each by more than any stated margin, and it's otherwise too close to tell if one is within that margin. Signs are counted likewise. A percentage is null where the mean size is within the margin. Agreement between methods doesn't show that they're right.", "quantities": [{"quantity": "the donor level, at which it stops being positive, in eV below the conduction-band bottom", "methods_and_checks": ["Each member is one guest atom in a supercell at one k-point, corrected for the cell's size, and usually by a larger cell in r²SCAN, which in narrow gaps has four. With VASP its structures were searched for in PBEsol and relaxed in r²SCAN, with rVV10 where that is named. The hybrids HSE06 and DD-RSH-CAM, in our DFT code, start mainly from those and from each other's, and r²SCAN's levels are set against HSE06's band edges, so the three aren't independent. Spin–orbit coupling is left out. Where an element has several sites, members may be on different ones. A value that isn't settled is left out, and the members' own records have further doubts. On 104 measured levels r²SCAN was 14% of the gap off on average, which passed our mark. It missed on 3d metals on a site and in Ge. On 105 measured levels HSE06 was 13% of the gap off on average, which passed our mark. It missed on 3d metals on a site, on interstitials and in Ge. On 98 measured levels DD-RSH-CAM was 16% of the gap off on average, which passed our mark. It missed on 3d metals on a site, on interstitials, in Ge, on single acceptors, on interstitial hydrogen and on 3d metals. The tests of the method as it's run here weren't blind: the calculation, and our rules for which values count, were refined after results on those cases had been seen, though nothing was fitted to them. In earlier blind tests against measurement, all three passed our mark on hydrogen and missed it on single donors, and r²SCAN passed it on 3d metals and missed it on single acceptors. A level in the gap is never negative, so the tally of signs says nothing here."], "members": [{"member": "InSb (F-43m)", "note": "None was found in each method."}, {"member": "Sb2Te3 (R-3m)", "note": "None was found in each method."}, {"member": "BiSbTe3 (P2/m)", "note": "None was found in each method."}, {"member": "GaSb (F-43m)", "note": "None was found in each method."}, {"member": "GaAlSb2 (P-4m2)", "note": "None was found in each method."}, {"member": "Al2SbAs (P-4m2)", "note": "It has no larger supercell.", "r²SCAN+rVV10": 1.21, "HSE06": 1.27, "DD-RSH-CAM": 1.28}, {"member": "Sb2Se3 (Pnma)", "note": "It is (+1/−1) in HSE06 and DD-RSH-CAM. It isn't settled in r²SCAN+rVV10.", "HSE06": 0.94, "DD-RSH-CAM": 0.9}, {"member": "Al4Sb3As (P-43m)", "note": "None is counted, though there may be one, in r²SCAN+rVV10.", "HSE06": 1.41, "DD-RSH-CAM": 1.38}, {"member": "Al8SbAs7 (F-43m)", "note": "None is counted, though there may be one, in r²SCAN.", "HSE06": 1.63, "DD-RSH-CAM": 1.66}, {"member": "AlSb (F-43m)", "note": "None is counted, though there may be one, in each method."}, {"member": "Sb2S3 (Pnma)", "note": "It is (+1/−1) in each method.", "r²SCAN+rVV10": 1.17, "HSE06": 1.19, "DD-RSH-CAM": 1.16}], "agreement": {"margin": 0.05, "all methods": {"on_each_member's_sign": {"agree": 5, "disagree": 0}, "on_each_pair's_order": {"agree": 9, "disagree": 0, "too_close_to_tell": 1}}, "DD-RSH-CAM against HSE06": {"on_each_member's_sign": {"agree": 5, "disagree": 0}, "on_each_pair's_order": {"agree": 10, "disagree": 0}, "mean_difference": -0.012, "mean_absolute_difference_as_percent_of_the_mean_size": 2.2, "mean_absolute_difference_in_changes_between_members_as_percent_of_their_mean_size": 11.2}, "r²SCAN+rVV10 against HSE06": {"on_each_member's_sign": {"agree": 2, "disagree": 0}, "on_each_pair's_order": {"agree": 0, "disagree": 0, "too_close_to_tell": 1}, "mean_difference": -0.04, "mean_absolute_difference_as_percent_of_the_mean_size": 3.3, "mean_absolute_difference_in_changes_between_members_as_percent_of_their_mean_size": 50.0}}}, {"quantity": "the acceptor level, at which it turns negative, in eV above the valence-band top", "methods_and_checks": ["Each member is one guest atom in a supercell at one k-point, corrected for the cell's size, and usually by a larger cell in r²SCAN, which in narrow gaps has four. With VASP its structures were searched for in PBEsol and relaxed in r²SCAN, with rVV10 where that is named. The hybrids HSE06 and DD-RSH-CAM, in our DFT code, start mainly from those and from each other's, and r²SCAN's levels are set against HSE06's band edges, so the three aren't independent. Spin–orbit coupling is left out. Where an element has several sites, members may be on different ones. A value that isn't settled is left out, and the members' own records have further doubts. On 104 measured levels r²SCAN was 14% of the gap off on average, which passed our mark. It missed on 3d metals on a site and in Ge. On 105 measured levels HSE06 was 13% of the gap off on average, which passed our mark. It missed on 3d metals on a site, on interstitials and in Ge. On 98 measured levels DD-RSH-CAM was 16% of the gap off on average, which passed our mark. It missed on 3d metals on a site, on interstitials, in Ge, on single acceptors, on interstitial hydrogen and on 3d metals. The tests of the method as it's run here weren't blind: the calculation, and our rules for which values count, were refined after results on those cases had been seen, though nothing was fitted to them. In earlier blind tests against measurement, all three passed our mark on hydrogen and missed it on single donors, and r²SCAN passed it on 3d metals and missed it on single acceptors. A level in the gap is never negative, so the tally of signs says nothing here."], "members": [{"member": "InSb (F-43m)", "note": "It is probably shallower than is given in r²SCAN+rVV10. A spread carrier makes it less sure in HSE06 and DD-RSH-CAM.", "r²SCAN+rVV10": 0.07, "HSE06": 0.1, "DD-RSH-CAM": 0.15}, {"member": "Sb2Te3 (R-3m)", "note": "A hydrogen-like model gives it in each method.", "r²SCAN+rVV10": 0.0, "HSE06": 0.0, "DD-RSH-CAM": 0.0}, {"member": "BiSbTe3 (P2/m)", "note": "A hydrogen-like model gives it in each method.", "r²SCAN+rVV10": 0.0, "HSE06": 0.0, "DD-RSH-CAM": 0.0}, {"member": "GaSb (F-43m)", "note": "A hydrogen-like model gives it in r²SCAN+rVV10. A spread carrier makes it less sure in HSE06 and DD-RSH-CAM.", "r²SCAN+rVV10": 0.02, "HSE06": 0.11, "DD-RSH-CAM": 0.16}, {"member": "GaAlSb2 (P-4m2)", "note": "It is probably shallower than is given in r²SCAN+rVV10. A spread carrier makes it less sure in HSE06 and DD-RSH-CAM.", "r²SCAN+rVV10": 0.04, "HSE06": 0.11, "DD-RSH-CAM": 0.17}, {"member": "Al2SbAs (P-4m2)", "note": "It has no larger supercell.", "r²SCAN+rVV10": 0.63, "HSE06": 0.53, "DD-RSH-CAM": 0.59}, {"member": "Sb2Se3 (Pnma)", "note": "It is (+1/−1) in HSE06 and DD-RSH-CAM. It isn't settled in r²SCAN+rVV10.", "HSE06": 0.5, "DD-RSH-CAM": 0.47}, {"member": "Al4Sb3As (P-43m)", "r²SCAN+rVV10": 0.49, "HSE06": 0.36, "DD-RSH-CAM": 0.42}, {"member": "Al8SbAs7 (F-43m)", "note": "It rests on a trapped carrier's orbital in r²SCAN.", "r²SCAN": 0.81, "HSE06": 0.73, "DD-RSH-CAM": 0.83}, {"member": "AlSb (F-43m)", "note": "It rests on a trapped carrier's orbital in r²SCAN+rVV10.", "r²SCAN+rVV10": 0.28, "HSE06": 0.22, "DD-RSH-CAM": 0.29}, {"member": "Sb2S3 (Pnma)", "note": "It is (+1/−1) in each method.", "r²SCAN+rVV10": 0.66, "HSE06": 0.64, "DD-RSH-CAM": 0.66}], "agreement": {"margin": 0.05, "all methods": {"on_each_member's_sign": {"agree": 7, "disagree": 0, "too_close_to_tell": 4}, "on_each_pair's_order": {"agree": 44, "disagree": 0, "too_close_to_tell": 11}}, "DD-RSH-CAM against HSE06": {"on_each_member's_sign": {"agree": 9, "disagree": 0, "too_close_to_tell": 2}, "on_each_pair's_order": {"agree": 49, "disagree": 0, "too_close_to_tell": 6}, "mean_difference": 0.04, "mean_absolute_difference_as_percent_of_the_mean_size": 15.2, "mean_absolute_difference_in_changes_between_members_as_percent_of_their_mean_size": 14.1}, "r²SCAN+rVV10 against HSE06": {"on_each_member's_sign": {"agree": 5, "disagree": 0, "too_close_to_tell": 4}, "on_each_pair's_order": {"agree": 27, "disagree": 0, "too_close_to_tell": 9}, "mean_difference": 0.0133, "mean_absolute_difference_as_percent_of_the_mean_size": 24.2, "mean_absolute_difference_in_changes_between_members_as_percent_of_their_mean_size": 33.3}}}, {"quantity": "formation energy from the elements at 0 K, with the Fermi level in mid-gap, in eV", "methods_and_checks": ["The guest comes from its element at 0 K, and any atom that it replaces returns to its own, so no compound limits their chemical potentials. The Fermi level is in the middle of HSE06's gap, and each method has its own lowest charge there. The elements have r²SCAN's structures and magnetic orders in each method, but for weak moments and moves worth under 0.05 eV, and any change that r²SCAN found in a larger supercell is added in each. Unless it's noted otherwise, the r²SCAN and rev-vdW-DF2 values are VASP's, shifted by our DFT code's difference from it on single points in r²SCAN. The HSE06 value comes from the same code and supercells as its levels, with no dispersion forces. The rev-vdW-DF2 value comes from single points in VASP on r²SCAN's structures and spins, at each charge within 0.5 eV of the lowest in r²SCAN. HSE06's and rev-vdW-DF2's formation energies haven't been checked against measurements."], "members": [{"member": "InSb (F-43m)", "r²SCAN+rVV10": 0.94, "HSE06": 0.99, "rev-vdW-DF2": 0.74}, {"member": "Sb2Te3 (R-3m)", "r²SCAN+rVV10": -0.44, "HSE06": -0.45, "rev-vdW-DF2": -0.48}, {"member": "BiSbTe3 (P2/m)", "r²SCAN+rVV10": -0.33, "HSE06": -0.33, "rev-vdW-DF2": -0.37}, {"member": "GaSb (F-43m)", "r²SCAN+rVV10": 0.55, "HSE06": 0.63, "rev-vdW-DF2": 0.39}, {"member": "GaAlSb2 (P-4m2)", "r²SCAN+rVV10": 0.87, "HSE06": 0.92, "rev-vdW-DF2": 0.69}, {"member": "Al2SbAs (P-4m2)", "note": "It has no larger supercell.", "r²SCAN+rVV10": 1.49, "HSE06": 1.5, "rev-vdW-DF2": 1.27}, {"member": "Sb2Se3 (Pnma)", "r²SCAN+rVV10": -0.15, "HSE06": -0.11, "rev-vdW-DF2": -0.18}, {"member": "Al4Sb3As (P-43m)", "r²SCAN+rVV10": 1.28, "HSE06": 1.29, "rev-vdW-DF2": 1.07}, {"member": "Al8SbAs7 (F-43m)", "r²SCAN": 1.82, "HSE06": 1.8, "rev-vdW-DF2": 1.54}, {"member": "AlSb (F-43m)", "r²SCAN+rVV10": 0.99, "HSE06": 0.98, "rev-vdW-DF2": 0.78}, {"member": "Sb2S3 (Pnma)", "r²SCAN+rVV10": -0.18, "HSE06": -0.14, "rev-vdW-DF2": -0.24}], "agreement": {"margin": 0.1, "all methods": {"on_each_member's_sign": {"agree": 11, "disagree": 0}, "on_each_pair's_order": {"agree": 51, "disagree": 0, "too_close_to_tell": 4}}, "rev-vdW-DF2 against HSE06": {"on_each_member's_sign": {"agree": 11, "disagree": 0}, "on_each_pair's_order": {"agree": 51, "disagree": 0, "too_close_to_tell": 4}, "mean_difference": -0.17, "mean_absolute_difference_as_percent_of_the_mean_size": 20.5, "mean_absolute_difference_in_changes_between_members_as_percent_of_their_mean_size": 11.0}, "r²SCAN+rVV10 against HSE06": {"on_each_member's_sign": {"agree": 10, "disagree": 0}, "on_each_pair's_order": {"agree": 41, "disagree": 0, "too_close_to_tell": 4}, "mean_difference": -0.026, "mean_absolute_difference_as_percent_of_the_mean_size": 4.1, "mean_absolute_difference_in_changes_between_members_as_percent_of_their_mean_size": 4.2}}}]}